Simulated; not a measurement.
{"formula": "K2Co(SeO4)2·6H2O", "space_group": "P2_1/c", "property": "electric field gradients and quadrupole couplings", "method": {"name": "r²SCAN+U (U = 2.3 eV on Co)", "program": "dft", "known_error": "In our tests on 74 crystals, none a known magnet or with a U, 83 quadrupole couplings lay typically 10% from the measured ones, but small ones can be far off, and in four salts with nearly degenerate d orbitals Fe's Mössbauer splittings were mostly 1.6 to 3 times too large."}, "notes": ["The gradients are for atoms at rest. Vzz is the tensor's principal value of largest size. A coupling is the size of eQVzz/h, for the isotope's tabulated quadrupole moment Q (Stone, IAEA, INDC(NDS)-0833, 2021). A site's number counts its element's sites in the structure's order.", "The gradients are those of the magnetic state, whose order, uneven filling of the orbitals or slight distortion can give a site a gradient or an asymmetry that the structure's symmetry forbids. Where it makes a site's atoms differ, the largest is given. An NQR line leaves out the hyperfine field of that order, which would split it.", "Our tests had no ²H. Where water or a CH₃, NH₃ or NH₄ group turns, a measured coupling is an average, and can be far smaller.", "The remaining notes are on the crystal's structure and ground state.", "In our tests on oxides, the gap in r²SCAN with a U missed measured ones by 0.5 eV on average, and was about as often too wide as too narrow.", "r²SCAN+U can choose the wrong magnetic order, or give one to a crystal that really has none."], "caution": "Some of these results are doubtful; see the notes after them.", "values": {"sites": {"K": {"Vzz_1e21_V_per_m2": 0.62, "asymmetry": 0.78, "isotope": "39K", "quadrupole_coupling_size_MHz": 0.91, "highest_NQR_line_MHz": 0.499}, "Co": {"Vzz_1e21_V_per_m2": 10.2, "asymmetry": 0.75, "Vzz_axis": "at 64° to its shortest bond (to O)", "isotope": "59Co", "quadrupole_coupling_size_MHz": 104, "highest_NQR_line_MHz": 21.0}, "H1": {"Vzz_1e21_V_per_m2": 3.29, "asymmetry": 0.1, "isotope": "2H", "quadrupole_coupling_size_MHz": 0.227, "highest_NQR_line_MHz": 0.176}, "H2": {"Vzz_1e21_V_per_m2": 3.08, "asymmetry": 0.11, "isotope": "2H", "quadrupole_coupling_size_MHz": 0.213, "highest_NQR_line_MHz": 0.165}, "H3": {"Vzz_1e21_V_per_m2": 3.48, "asymmetry": 0.11, "isotope": "2H", "quadrupole_coupling_size_MHz": 0.241, "highest_NQR_line_MHz": 0.187}, "H4": {"Vzz_1e21_V_per_m2": 3.34, "asymmetry": 0.11, "isotope": "2H", "quadrupole_coupling_size_MHz": 0.231, "highest_NQR_line_MHz": 0.18}, "H5": {"Vzz_1e21_V_per_m2": 3.26, "asymmetry": 0.13, "isotope": "2H", "quadrupole_coupling_size_MHz": 0.225, "highest_NQR_line_MHz": 0.176}, "H6": {"Vzz_1e21_V_per_m2": 3.17, "asymmetry": 0.13, "isotope": "2H", "quadrupole_coupling_size_MHz": 0.219, "highest_NQR_line_MHz": 0.171}, "Se": {"Vzz_1e21_V_per_m2": -1.74, "asymmetry": 0.58}, "O1": {"Vzz_1e21_V_per_m2": -11.8, "asymmetry": 0.84, "isotope": "17O", "quadrupole_coupling_size_MHz": 7.29, "highest_NQR_line_MHz": 1.98}, "O2": {"Vzz_1e21_V_per_m2": 17.0, "asymmetry": 0.07, "isotope": "17O", "quadrupole_coupling_size_MHz": 10.5, "highest_NQR_line_MHz": 3.15}, "O3": {"Vzz_1e21_V_per_m2": -12.6, "asymmetry": 0.82, "isotope": "17O", "quadrupole_coupling_size_MHz": 7.82, "highest_NQR_line_MHz": 2.13}, "O4": {"Vzz_1e21_V_per_m2": 17.2, "asymmetry": 0.05, "isotope": "17O", "quadrupole_coupling_size_MHz": 10.7, "highest_NQR_line_MHz": 3.2}, "O5": {"Vzz_1e21_V_per_m2": -13.0, "asymmetry": 0.66, "isotope": "17O", "quadrupole_coupling_size_MHz": 8.07, "highest_NQR_line_MHz": 2.26}, "O6": {"Vzz_1e21_V_per_m2": 17.0, "asymmetry": 0.05, "isotope": "17O", "quadrupole_coupling_size_MHz": 10.5, "highest_NQR_line_MHz": 3.15}, "O7": {"Vzz_1e21_V_per_m2": 16.8, "asymmetry": 0.07, "isotope": "17O", "quadrupole_coupling_size_MHz": 10.4, "highest_NQR_line_MHz": 3.12}}}, "structure": {"cell": {"a": 6.29, "b": 12.26, "c": 9.173, "beta": 103.74}, "sites": [["K", "4e", 0.3378, 0.1636, 0.6373], ["Co", "2a", 0, 0, 0], ["H", "4e", 0.0047, 0.1891, 0.8578], ["H", "4e", 0.0742, 0.5995, 0.7648], ["H", "4e", 0.0996, 0.1195, 0.2542], ["H", "4e", 0.3186, 0.0813, 0.2148], ["H", "4e", 0.3342, 0.5571, 0.3952], ["H", "4e", 0.3383, 0.6387, 0.529], ["Se", "4e", 0.2785, 0.6336, 0.0856], ["O", "4e", 0.0355, 0.1144, 0.8297], ["O", "4e", 0.0346, 0.6736, 0.1034], ["O", "4e", 0.1699, 0.1082, 0.171], ["O", "4e", 0.2582, 0.5696, 0.9258], ["O", "4e", 0.2933, 0.565, 0.4917], ["O", "4e", 0.3916, 0.5508, 0.2241], ["O", "4e", 0.4419, 0.7399, 0.0932]], "relaxed_in": "r²SCAN+U (U = 2.3 eV on Co)", "starting_structure": "a calculated one from the Materials Project"}, "ground_state": {"method": "r²SCAN+U", "program": "dft", "energy_above_hull_meV_per_atom": 0, "magnetic_order": "ferromagnetic", "kind_of_order_is_decided_in_this_method": false}, "notes_on_the_results": {"notes": ["By Löwdin's projections, Co's d orbitals hold 7.21 electrons, and dxy + dx²−y² − (dxz + dyz)/2 − dz² is +0.37, with z along the axis of Vzz. These counts move charge from anions to cations, so they compare only between sites with like neighbours, and to about 0.03 electron. A positive imbalance makes Vzz more positive, but uneven p orbitals, which aren't counted, often outweigh it.", "Where the asymmetry is near 1, Vzz's sign and axis say little.", "The remaining notes are on the crystal's structure and ground state.", "The magnetic order is undecided, since the lowest states are too close to rank with confidence.", "The electrons with a U may settle in several states, and this is the lowest that a search found in this cell."]}, "run_times": {"this_property": ["r²SCAN+U single point with electric field gradients (62 atoms, 63 k-points, spin-polarised): 1.8 min on 16 vCPUs (AMD EPYC).", "r²SCAN+U single point (62 atoms, 63 k-points, spin-polarised): 2.1 min on 16 vCPUs (AMD EPYC).", "Together these used 62 vCPU-minutes."]}}